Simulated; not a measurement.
{"formula": "TeSeF", "space_group": "P-1", "property": "phonon spectrum", "method": {"name": "harmonic phonons by finite displacements in r²SCAN+rVV10", "program": "Our DFT code for the forces and phonopy 4.13 for the interpolation, with our own scripts for the force constants and sums", "known_error": "In our tests of r²SCAN, 11 of 136 crystals with a measured structure had an imaginary mode, and in 7 crystals whose lowest mode was at 20i to 73i cm⁻¹, VASP's lay within 9 cm⁻¹ of it."}, "notes": ["The electrons are smeared by 0.15 eV, which weakens any anomaly that comes from the Fermi surface.", "The k-points can move a metal's low modes far: in our tests a denser mesh raised one by half in one metal, and made a large imaginary one real in another.", "A negative frequency is an imaginary one.", "Wavevectors q are in the reciprocal axes of the conventional cell.", "The values leave out spin–orbit coupling."], "caution": "Some of these results are doubtful; see the notes after them.", "values": {"has_imaginary_modes": null, "highest_frequency_cm-1": 347, "optical_frequencies_at_gamma_cm-1": [45, 51, 70, 87, 104, 114, 125, 128, 163, 190, 192, 243, 247, 302, 311], "frequencies_at_zone_boundary_cm-1": {"q = (0, 0, 1/2)": [18, 30, 33, 38, 53, 67, 91, 102, 120, 130, 163, 174, 190, 191, 249, 250, 300, 314], "q = (0, 1/2, 0)": [26, 34, 47, 53, 58, 68, 84, 85, 140, 146, 153, 165, 198, 201, 239, 243, 328, 341], "q = (0, 1/2, 1/2)": [34, 41, 49, 51, 56, 63, 104, 109, 127, 151, 151, 187, 197, 202, 243, 247, 334, 340], "q = (1/2, 1/2, 1/2)": [57, 64, 74, 81, 91, 113, 118, 119, 123, 134, 138, 162, 193, 195, 217, 219, 333, 342], "q = (1/2, 0, 0)": [59, 70, 72, 80, 100, 105, 109, 115, 128, 148, 155, 155, 208, 209, 219, 219, 311, 320], "q = (1/2, 1/2, 0)": [59, 64, 73, 78, 99, 114, 118, 118, 134, 137, 141, 148, 192, 195, 219, 224, 330, 347], "q = (1/2, 0, 1/2)": [61, 63, 69, 78, 79, 107, 109, 113, 141, 144, 152, 162, 204, 209, 215, 218, 308, 321]}, "dispersion_cm-1": {"(ζ, 0, 0)": {"ζ = 0": [0, 0, 0, 45, 51, 70, 87, 104, 114, 125, 128, 163, 190, 192, 243, 247, 302, 311], "ζ = 1/8*": [-11, 26, 29, 59, 65, 75, 88, 98, 126, 134, 137, 161, 193, 195, 239, 242, 300, 312], "ζ = 1/4*": [25, 49, 56, 65, 82, 92, 96, 108, 139, 141, 147, 160, 199, 201, 231, 232, 300, 313], "ζ = 3/8*": [49, 65, 67, 72, 98, 100, 107, 117, 132, 147, 153, 156, 204, 206, 223, 224, 307, 317], "ζ = 1/2": [59, 70, 72, 80, 100, 105, 109, 115, 128, 148, 155, 155, 208, 209, 219, 219, 311, 320]}, "(0, ζ, 0)": {"ζ = 0": [0, 0, 0, 45, 51, 70, 87, 104, 114, 125, 128, 163, 190, 192, 243, 247, 302, 311], "ζ = 1/8*": [5, 12, 18, 46, 54, 68, 87, 99, 119, 130, 133, 162, 191, 193, 242, 247, 306, 316], "ζ = 1/4*": [16, 24, 33, 48, 58, 66, 86, 92, 127, 139, 143, 162, 194, 197, 241, 245, 315, 327], "ζ = 3/8*": [24, 32, 46, 48, 59, 67, 85, 88, 136, 145, 151, 163, 197, 200, 239, 244, 324, 337], "ζ = 1/2": [26, 34, 47, 53, 58, 68, 84, 85, 140, 146, 153, 165, 198, 201, 239, 243, 328, 341]}, "(0, 0, ζ)": {"ζ = 0": [0, 0, 0, 45, 51, 70, 87, 104, 114, 125, 128, 163, 190, 192, 243, 247, 302, 311], "ζ = 1/8*": [5, 7, 24, 44, 50, 71, 87, 100, 118, 128, 130, 165, 190, 192, 244, 248, 302, 312], "ζ = 1/4*": [11, 16, 40, 43, 49, 70, 83, 101, 119, 129, 143, 170, 190, 192, 245, 249, 301, 313], "ζ = 3/8*": [16, 24, 37, 40, 56, 64, 88, 102, 120, 130, 156, 173, 189, 192, 248, 250, 300, 314], "ζ = 1/2": [18, 30, 33, 38, 53, 67, 91, 102, 120, 130, 163, 174, 190, 191, 249, 250, 300, 314]}}, "density_of_states": {"bin_width_cm-1": 20, "percent_of_modes": [1, 5, 9, 11, 9, 10, 7, 11, 4, 7, 5, 7, 3, 0, 0, 5, 6, 1], "percent_imaginary": 0.7}, "mean_frequency_cm-1": null, "zero_point_energy_meV_per_atom": null, "vibrational_entropy_J_per_K_mol_atoms": null, "isochoric_heat_capacity_J_per_K_mol_atoms": null}, "structure": {"cell": {"a": 3.737, "b": 6.047, "c": 7.092, "alpha": 109.96, "beta": 103.79, "gamma": 107.13}, "sites": [["Te", "2i", 0.181, 0.0879, 0.2563], ["Se", "2i", 0.5291, 0.2495, 0.7738], ["F", "2i", 0.2758, 0.6605, 0.735]], "relaxed_in": "r²SCAN+rVV10", "starting_structure": "a calculated one from the Alexandria database"}, "ground_state": {"method": "r²SCAN+rVV10", "program": "our DFT code", "energy_above_hull_meV_per_atom": 126, "magnetic_order": "none"}, "notes_on_the_results": {"notes": ["The force constants are from frozen waves at 8 distinct wavevectors, on a superlattice that is at least 7 Å across. The softest waves were calculated again with more k-points. 2 further waves were calculated apart, and the interpolation doesn't use them.", "It isn't settled whether any mode is imaginary. Although no mode is imaginary at the wavevectors that were calculated, the interpolation makes 0.7% of the modes between them imaginary, down to 30i cm⁻¹. Calculated directly at q = (−1/5, 1/5, 1/5), where it gave 25i, the lowest mode is 30 cm⁻¹. At its other dips, calculated directly, the lowest mode is 34 cm⁻¹ at q = (1/6, −1/3, 1/2) and 27 cm⁻¹ at q = (1/6, 1/6, −1/6).", "The zone's boundary is listed only where a wave doubles the cell. The softest mode there has 52% of its kinetic energy on Te and 39% on Se.", "The sums over the modes don't count as values, since they need every mode to be real, which is in doubt. With every imaginary mode, which is 0.7% of all, taken as a real one of the same size, the sums over the zone give a mean frequency of 148 cm⁻¹, a zero-point energy of 27.6 meV per atom, and at 298 K an entropy of 39.1 and a heat capacity of 23.6 J/(K·mol of atoms). The lowest gap in the spectrum runs from 250 to 299 cm⁻¹.", "It's calculated as a metal, without LO–TO splitting, so if the real crystal has a gap, the top of each band of modes may be too low.", "The dispersion's lines are in the reciprocal axes of the conventional cell, and run from Γ up to the wave that doubles the primitive cell. A point with * is interpolated, which is least sure for the lowest branches, and can make a real mode imaginary. On a superlattice under 10 Å across, a low mode with * can be off by half or more, as one was in our test of HfVGe. Here the interpolation may well make the lowest modes too soft.", "The remaining notes are on the crystal's structure and ground state.", "The ground state's bands, in r²SCAN+rVV10, touch or overlap only slightly, and that functional can close a real gap."]}, "run_times": {"this_property": ["Our DFT code, r²SCAN+rVV10 single point, 131 runs: from 11 s (6 atoms, 768 k-points) to 7.1 min (36 atoms, 120 k-points) on 16 vCPUs, summing to 2.3 h.", "phonopy, phonon spectrum and thermal properties from given force constants (6 atoms): 2 s on 4 vCPUs (Intel Xeon).", "phonopy, phonon density of states from given force constants (6 atoms): 1 s on 4 vCPUs (Intel Xeon).", "phonopy, phonon dispersion from given force constants (6 atoms): 1 s on 4 vCPUs (Intel Xeon).", "Together these used 36 vCPU-hours."]}}